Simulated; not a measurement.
{"formula": "FeSnF4", "space_group": "P2_1/c", "property": "altermagnetism and spin splitting", "method": {"name": "r²SCAN+U (U = 2.5 eV on Fe)", "program": "dft", "known_error": "Its classing of a given order agreed with a second analysis for all 137 antiferromagnets in our tests, and r²SCAN overstated the largest splitting by 40% in the one metal that we set against photoemission (Yang et al., arXiv:2405.12575)."}, "notes": ["These values belong to the calculated collinear order, which may well not be the real one, and another order would have others.", "In the calculated order, spins are opposed in all of the Fe–Fe pairs at 3.93 Å and in none at 5.45 Å. The real crystal's pattern can be another.", "The remaining notes are on the crystal's structure and ground state.", "In our tests on five chlorides and bromides, the gap in r²SCAN with a U was up to 1.5 eV too narrow. We have tested no fluoride, whose gap may be several eV too narrow.", "r²SCAN+U can choose the wrong magnetic order, or give one to a crystal that really has none."], "caution": "Some of these results are doubtful; see the notes after them.", "values": {"is_altermagnet": true, "largest_spin_moment_within_a_sphere_μB": 3.44, "wave_type": "d", "mean_splitting_in_the_top_1_eV_of_filled_states_eV": 0.024, "mean_splitting_in_the_bottom_1_eV_of_empty_states_eV": 0.023, "largest_splitting_in_those_filled_states_eV": 0.092, "is_clearly_below_other_sorts_of_order": false, "best_other_order_less_best_altermagnet_meV_per_magnetic_atom": 0.0}, "structure": {"cell": {"a": 5.449, "b": 5.648, "c": 5.479, "beta": 92.49}, "sites": [["Fe", "2a", 0, 0, 0], ["Sn", "2d", 0.5, 0, 0.5], ["F", "4e", 0.1512, 0.1925, 0.7052], ["F", "4e", 0.3171, 0.6431, 0.6147]], "relaxed_in": "r²SCAN+U (U = 2.5 eV on Fe)", "starting_structure": "a calculated one from the Alexandria database"}, "ground_state": {"method": "r²SCAN+U", "program": "dft", "energy_above_hull_meV_per_atom": 102, "magnetic_order": "antiferromagnetic"}, "notes_on_the_results": {"notes": ["It is an altermagnet, of d-wave type. No translation or inversion takes one spin's atoms to the other's, but a twofold screw rotation does. So the two spins' bands are split, with a sign that changes across two surfaces through Γ. Of the orders that were searched, the best that isn't an altermagnet lies within 0.5 meV per Fe of it, which is too close to rank. That compares the best order of each sort on the structure and k-points of the search's rougher runs, and so leaves out what each gains by relaxing. An order that alternates from cell to cell is no altermagnet. For each of the 7 distinct ways to double the cell, the one that is most like this order was also run, with no atom moved from this order's own relaxed structure. The lowest of those, which alternates across the (100) planes, lies within 0.5 meV per Fe of it, which is too close to rank. The energy that is given for the best other order counts the lowest of the doubled cells too.", "The splittings leave out spin–orbit coupling, and are between each band and the same band of the other spin at its k-point. A mean splitting is over a mesh of 1,009 k-points that is skewed to keep off the planes where symmetry allows no splitting. The largest splitting found in the top 1 eV of the filled states is 0.092 eV, between −0.16 and −0.07 eV from the valence top, at a point near k = (0.27, 0.29, 0.34). Bands are paired in order of energy, which understates a splitting where they cross. Here k is in the reciprocal axes of the conventional cell.", "The remaining notes are on the crystal's structure and ground state.", "Another structure of this formula, one from Alexandria in space group P-1, lies 84 meV per atom below the crystal."]}, "run_times": {"this_property": ["r²SCAN+U single point with band energies (12 atoms, 250 k-points, bands at 504 k-points, spin-polarised): 47 s on 16 vCPUs (Intel Xeon).", "r²SCAN+U single point, 8 runs (spin-polarised): from 23 s (12 atoms, 128 k-points) to 47 s (24 atoms, 64 k-points) on 16 vCPUs (Intel Xeon), summing to 4.5 min.", "Together these used 84 vCPU-minutes."]}}